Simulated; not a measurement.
{"step": "CO2* → CO* + O*", "covered_by": "O*, 16 in the cell, or 12.9 a nm²", "face": "tetragonal WSi₂(112)", "about": "Part of a network of reactions for the thermal atomic layer deposition of WSi2 on itself. The slab was cut from the crystal at rev-vdW-DF2's lattice (a = 3.226, c = 7.858 Å), and is 8.4 Å thick, with its lowest 57% of atoms held and Si outermost. In rev-vdW-DF2 it had the lowest surface energy of 19 endings of 9 low-index faces that aren't polar, each in its smallest cell, at chemical potentials midway between those of the film's equilibria with its two neighbouring solids. In rev-vdW-DF2's tests of this slab with Cl, CO and an adatom, a finer k-mesh than the energies' moved an energy of adsorption by up to 0.005 eV (0.3%), a wider cell (where the site was the same) by 0.04 eV (2.4%), and more held layers by 0.09 eV (5.5%), where the percentages are of those energies' mean size. Its outer atoms shift off their symmetric places, in patterns that lie within 0.02 eV a cell of one another. The film is taken to be this form of the crystal, though it may grow in another, or be amorphous.", "method": "Plane-wave PAW DFT in our DFT code. rev-vdW-DF2 made the structures and vibrations, from starts that learned potentials proposed, and r²SCAN+rVV10, optB88-vdW and RPBE are single points on those structures. optB88-vdW is close kin to rev-vdW-DF2, so their agreement shows little. RPBE has no dispersion, so it binds large fragments too weakly, to the slab and to each other. A star marks what is adsorbed. Energies are electronic, with no zero-point energy unless they say so. PET-MAD ran with D3 dispersion. The slab is W24Si60, with its lowest 48 atoms held, in a cell of 1.24 nm² by 22.5 Å, with a dipole correction. Its k-mesh is 2×2 shifted for structures and 3×3 for energies, which are extrapolated from a Gaussian smearing of 0.2 eV. Each energy had a search for lower electronic states. rev-vdW-DF2's also tested for a magnet, and the other methods have spin only where it found one. In a bond or a structure the slab's atoms are marked (s) and the layer's (l), and z is from the slab's highest atom under the layer alone. Atoms count as bonded within 1.22 times the sum of their covalent radii plus 0.1 Å, and hollows of different stacking aren't told apart. Wavenumbers are with the slab held still, so by the reduced mass the stretch of a bond to one of its atoms is too low, by up to about half where that atom is much the lighter. The layer is held still too, so the stretch of a heavy atom's bond to one of its light atoms can be several times too low. The layer's copies are spectators, and whatever the equation names is added to them. Every structure has that same count, which stay whole on the slab but are arranged anew, and its energy is taken against the layer alone, as its own search arranged it, which needn't be the lowest way. What is added can squeeze the spectators into the rest of a small cell, which can cost more than on a wide face at this coverage. Only a metal atom that is added, bare or in a complex, may bond to spectators, and not if one of its ligands is their like. Any other bond to one counts as another species, and so as another step. Whether such a layer would form, or last at a process's temperature, isn't tested here. Each reactant and product is at its lowest found, in a cell of its own with the whole layer.", "the_layer_alone_in_rev-vdW-DF2": {"copies_by_their_bonds": {"O to 2 Si": 12, "O to 2 Si and 1 W": 3, "O to 1 Si and 1 W": 1}, "copies_under_a_slab_atom": 3, "it_rebuilds_the_face": "It moves atoms of the slab by up to about 1.7 Å."}, "search": "The learned potential PET-MAD began 18 scans and 40 guesses with the bonds half made, tried tops in 112 further arrangements of the spectators, and refined the lowest. DFT tried 2 of its lowest paths, and a lower one may exist. Moves between sites, of the spectators too, are taken to be faster than the step.", "known_errors": ["Against 15 barriers of small molecules on Ru, Rh, Ir and NiAl, derived from measurements (three are those of functionals that match molecular beams, one of them RPBE), the mean absolute error was 0.41 eV (46% of the mean size) in rev-vdW-DF2, 0.50 (55%) in r²SCAN+rVV10, 0.35 (39%) in optB88-vdW and 0.16 (18%) in RPBE. On average rev-vdW-DF2 put the 7 from the gas 0.56 eV (77%) too low, the 5 splittings on the surface 0.29 eV (31%) too low and the 3 recombinations 0.28 eV (22%) too high. In rev-vdW-DF2, 29 differences between them of over 0.2 eV (0.87 on average) were 58% off, and 86% had the right sign. So rev-vdW-DF2 missed our pass mark (0.2 eV and 25%, with differences under 50% off and 85% right in sign). RPBE met it. Trends between faces are barely tested. No measured case had a halogen, a precursor or a large ligand, or was on Mo or a silicide.", "That check is of clean faces. Among spectators only two values were checked, water's binding among O on Ru and CO's barrier to burning among O on Rh (with 0.44 of a layer, against the measured 0.5), and the mean absolute error was 0.18 eV (20% of the mean size) in rev-vdW-DF2, 0.33 (37%) in r²SCAN+rVV10, 0.18 (21%) in optB88-vdW and 0.27 (30%) in RPBE. These are too few for a pass.", "A lower arrangement may exist. A fragment that is no step's reactant has seldom had such a start.", "Of 161 random states and tops on covered faces, a search twice as long from another seed found one lower by over 0.1 eV for 29 (18%), by 1.12 eV at most, and only a higher one for 25. It found one for 1 of the 2 that had none.", "In 14 random cases with no spin in the narrower cells, VASP's r²SCAN+rVV10 gave the saddles' heights over their two ends within 0.008 eV of this program's on average (1.0% of their mean size), and 0.04 eV at worst."], "outcome": "The top is a saddle that was converged on DFT's forces, with a negative curvature along its mode. DFT relaxations from its two sides gave the structures before and after it. Those could stop at 0.05 eV/Å, so either may be a shelf and no true minimum.", "top_above_the_reactants_eV": {"covered": {"rev-vdW-DF2": 1.28, "r²SCAN+rVV10": 1.3, "optB88-vdW": 1.24, "RPBE": 1.26, "range": "0.06 eV, 5% of their mean size (0.06 eV without RPBE)"}, "clean": {"rev-vdW-DF2": 0.69, "r²SCAN+rVV10": 0.71, "optB88-vdW": 0.59, "RPBE": 0.6}}, "top_above_the_free_molecule_eV": {"covered": {"rev-vdW-DF2": 0.5, "r²SCAN+rVV10": 0.09, "optB88-vdW": 0.32, "RPBE": 1.38, "range": "1.29 eV, 225% of their mean size (0.41 eV without RPBE)", "signs": "agree"}, "clean": {"rev-vdW-DF2": -0.29, "r²SCAN+rVV10": -0.4, "optB88-vdW": -0.37, "RPBE": 0.36}}, "top_above_the_products_eV": {"covered": {"rev-vdW-DF2": 1.82, "r²SCAN+rVV10": 1.87, "optB88-vdW": 1.82, "RPBE": 1.76, "range": "0.11 eV, 6% of their mean size (0.05 eV without RPBE)"}, "clean": {"rev-vdW-DF2": 0.74, "r²SCAN+rVV10": 0.75, "optB88-vdW": 0.76, "RPBE": 0.6}}, "reaction_energy_eV": {"covered": {"rev-vdW-DF2": -0.54, "r²SCAN+rVV10": -0.58, "optB88-vdW": -0.58, "RPBE": -0.5, "range": "0.08 eV, 15% of their mean size (0.04 eV without RPBE)", "signs": "agree"}, "clean": {"rev-vdW-DF2": -0.04, "r²SCAN+rVV10": -0.04, "optB88-vdW": -0.17, "RPBE": 0.0}}, "rise_of_the_top_from_the_clean_face_eV": {"rev-vdW-DF2": 0.8, "r²SCAN+rVV10": 0.49, "optB88-vdW": 0.69, "RPBE": 1.02, "range": "0.53 eV, 71% of their mean size (0.31 eV without RPBE)", "signs": "agree"}, "rates": {"about": "By transition-state theory, at kT/h over the highest in free energy of the top and the two sides, with no tunnelling, diffusion or count of equivalent paths. Where two fragments meet, a constant is per site, and is to be multiplied by both coverages. The adsorbate's atoms vibrate harmonically on a rigid slab, with imaginary modes and those under 50 cm⁻¹ raised to that, which understates the entropy of what is loosely bound. They leave out the layer's own vibrations and the entropy of its arrangements.", "°C": [200, 300, 400], "forward": {"rev-vdW-DF2_zero_point_change_to_the_top_eV": -0.06, "rev-vdW-DF2_prefactor_over_the_top_at_300_°C_per_s": "2.7e+13", "log10_rate_constant_per_s": {"rev-vdW-DF2": [0.3, 2.7, 4.4], "r²SCAN+rVV10": [0.2, 2.6, 4.2], "optB88-vdW": [0.8, 3.1, 4.7], "RPBE": [0.5, 2.9, 4.5], "range": [0.6, 0.5, 0.5], "range_without_RPBE": [0.6, 0.5, 0.5]}}, "backward": {"rev-vdW-DF2_zero_point_change_to_the_top_eV": -0.02, "rev-vdW-DF2_prefactor_over_the_top_at_300_°C_per_s": "5.4e+12", "log10_rate_constant_per_s": {"rev-vdW-DF2": [-6.4, -3.0, -0.7], "r²SCAN+rVV10": [-7.0, -3.5, -1.1], "optB88-vdW": [-6.4, -3.0, -0.7], "RPBE": [-5.8, -2.5, -0.2], "range": [1.2, 1.0, 0.9], "range_without_RPBE": [0.6, 0.5, 0.4]}}, "from_the_gas": {"about": "Of an ideal gas that is trapped at every collision, and then either leaves or takes this step, on 15 sites a nm². It assumes a free way to where the path begins, which may be a ready hole in the layer, so the real chance may be orders of magnitude lower.", "collisions_per_site_and_s_at_10_Pa": [12000.0, 11000.0, 10000.0], "log10_chance_per_collision_if_the_way_in_is_free": {"rev-vdW-DF2": [-9.0, -8.0, -7.3], "r²SCAN+rVV10": [-4.6, -4.4, -4.2], "optB88-vdW": [-7.0, -6.4, -5.9], "RPBE": [-18.3, -15.7, -13.8], "range": [13.7, 11.3, 9.6], "range_without_RPBE": [4.4, 3.6, 3.1]}}}, "in_rev-vdW-DF2": {"apart": {"CO2*": "O to 1 Si (×2); C to 1 W", "CO*": "C to 1 Si and 1 W", "O*": "O to 2 Si"}, "along_the_path": {"before": {"eV_against_the_top_on_the_structures_mesh": -1.28, "parting_O1–C2_Å": 1.31, "bonded": "O to 1 Si (×2); C to 1 W"}, "top": {"eV_against_the_top_on_the_structures_mesh": 0.0, "parting_O1–C2_Å": 1.95, "bonded": "O to 1 Si and 1 W; C to 1 W"}, "after": {"eV_against_the_top_on_the_structures_mesh": -0.19, "parting_O1–C2_Å": 2.37, "bonded": "O to 2 Si and 2 W; C to 1 W"}}, "at_the_top": {"bonds_to_the_slab_Å": {"O1–Si(s)": [1.66], "O1–W(s)": [2.17], "C2–W(s)": [2.04]}, "own_bonds_Å": {"C2–O3": 1.17}, "bader_charge_e": -1.58, "bader_charges_e": {"O1": -1.29, "C2": 0.84, "O3": -1.13}, "work_function_eV": {"the_layer_alone": 5.9, "with_it": 6.14}, "wavenumbers_cm-1": "134i 126 212 291 400 437 480 710 1859", "to_the_nearest_spectators_Å": ["C2–O(l) 2.60", "O1–O(l) 2.61", "O1–O(l) 2.75"], "structure_Å": "O1 0.00 0.00 -0.50; C2 1.87 0.36 -0.11; O3 2.25 -0.12 0.89; W(s) 1.20 1.20 -1.84; Si(s) -0.65 -1.42 0.06; O(l) 4.20 1.51 0.00; O(l) -1.72 -0.92 1.24; O(l) 0.49 -2.41 0.72"}}, "notes": ["In RPBE the reactant lies above the free molecule at this structure, so barriers and rates from that state mean little there."], "doubts": ["Some of these results are doubtful; see the notes after them."], "notes_on_the_results": {"doubts": ["CO2*, with the layer, moves an atom of the slab by about 2.15 Å, so it doesn't simply lie on the face as that was cut.", "CO*, with the layer, moves an atom of the slab by about 1.75 Å, so it doesn't simply lie on the face as that was cut.", "O*, with the layer, moves an atom of the slab by about 1.73 Å, so it doesn't simply lie on the face as that was cut.", "O* on the clean face moves distant atoms of the slab by up to 0.49 Å, so its energy may include a change of the face itself.", "The top, with the layer, moves an atom of the slab by about 2.23 Å, so it doesn't simply lie on the face as that was cut."]}, "run_times": ["a search for a fragment's layers with the learned potential PET-MAD (113 atoms): 4,256 s on 16 vCPUs (AMD EPYC).", "anneals by molecular dynamics, and relaxations with a learned potential, and not DFT (100 atoms): 118 s on one shared H100.", "relaxations with a learned potential, and not DFT (100 atoms): 2 s on one shared H100.", "rev-vdW-DF2 relaxation of a slab in our DFT code, 3 runs (100 atoms): 86 to 137 s each on 16 vCPUs (AMD EPYC).", "rev-vdW-DF2 single point on a slab in our DFT code, with a search for lower electronic states, 4 runs (100 to 103 atoms): 41 to 299 s each on 16 vCPUs (AMD EPYC, Intel Xeon).", "a search for a fragment's poses with the learned potential PET-MAD (87 atoms): 728 s on 16 vCPUs (AMD EPYC).", "a search for a step's saddles with the learned potential PET-MAD, 2 runs (87 to 103 atoms): 1,438 to 2,882 s each on 16 vCPUs (AMD EPYC, Intel Xeon).", "a search for a fragment's poses among spectators with the learned potential PET-MAD (103 atoms): 1,013 s on 16 vCPUs (Intel Xeon).", "rev-vdW-DF2 search for a saddle and its ends in our DFT code, with the learned potential PET-MAD choosing the steps (103 atoms): 2,083 s on 16 vCPUs (Intel Xeon).", "r²SCAN+rVV10 single point on a slab in our DFT code, with a search for lower electronic states, 2 runs (100 to 103 atoms): 99 to 231 s each on 16 vCPUs (AMD EPYC, Intel Xeon).", "optB88-vdW single point on a slab in our DFT code, with a search for lower electronic states, 2 runs (100 to 103 atoms): 35 to 82 s each on 16 vCPUs (AMD EPYC, Intel Xeon).", "RPBE single point on a slab in our DFT code, with a search for lower electronic states, 2 runs (100 to 103 atoms): 35 to 38 s each on 16 vCPUs (AMD EPYC).", "rev-vdW-DF2 force constants of an adsorbate by finite differences in our DFT code (103 atoms): 525 s on 16 vCPUs (Intel Xeon)."]}